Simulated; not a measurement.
{"formula": "CdSO4", "space_group": "Pmn2_1", "property": "relaxed structure and ground state", "method": {"name": "optB88-vdW", "program": "VASP 6.6.1", "in_general": "The crystal is relaxed with density functional theory in VASP, a plane-wave PAW code, using optB88-vdW, a nonlocal van der Waals functional, with spin. DFT starts from a learned potential's guess (PET-MAD or PET-OMat) where that lies near the starting structure, and from the starting structure too where the guess goes far. A few collinear magnetic orders are tried wherever a moment survives, and the relaxation keeps the starting symmetry unless such an order lowers it. All this is at 0 K, for perfectly ordered crystals, without zero-point energy, spin–orbit coupling or a Hubbard U. VASP gives the energies, forces and stresses, and our own optimiser moves the atoms and the cell, with the stress corrected for the finite cutoff.", "caveats": ["This is the usual orthorhombic CdSO₄. We have no sound structure of the trigonal form that has also been reported."]}, "structure": {"cell": {"a": 6.587, "b": 4.73, "c": 4.773}, "sites": [["Cd", "2a", 0, 0.1408, 0], ["S", "2a", 0, 0.6633, 0.4777], ["O", "2a", 0, 0.3537, 0.4218], ["O", "2a", 0, 0.7006, 0.788], ["O", "4b", 0.1807, 0.8035, 0.3439]], "relaxed_in": "optB88-vdW", "starting_structure": "a measured one from the Crystallography Open Database", "before_relaxation": {"space_group": "Pmn2_1", "cell": {"a": 6.558, "b": 4.698, "c": 4.719}, "sites": [["Cd", "2a", 0, 0.1416, 0], ["S", "2a", 0, 0.6657, 0.4806], ["O", "2a", 0, 0.36, 0.4203], ["O", "2a", 0, 0.7009, 0.7921], ["O", "4b", 0.1798, 0.8052, 0.3513]]}}, "values": {"volume_Å3_per_atom": 12.39, "density_g_per_cm3": 4.66, "formation_energy_eV_per_atom": -1.459, "band_gap_eV": 3.16, "least_direct_gap_eV": 3.46, "magnetic_order": "none"}, "measured": ["Measured at an unlisted temperature: a = 6.558 Å, b = 4.698 Å and c = 4.719 Å (Zeitschrift für Kristallographie 153, 121, 1980; COD 8103529). The relaxed volume is 2.3% larger. In the measured cell, the relaxed fractional coordinates put every atom within 0.04 Å of its measured place."], "notes_on_the_results": {"notes": ["Relaxed CdSO₄: space group Pmn2_1, 12 atoms in the primitive cell, 12.39 Å³ per atom, 4.66 g/cm³", "Neighbours: Cd has 8 O at 2.25 to 2.94 Å. S has 4 O (2 at 1.49 and 2 at 1.50 Å). O1 has 1 S at 1.49 Å and 2 Cd at 2.25 and 2.94 Å. O2 has 1 S at 1.49 Å and 2 Cd at 2.31 and 2.83 Å. O3 has 1 S at 1.50 Å and 2 Cd at 2.25 and 2.58 Å. The shortest Cd–S distance is 3.21 Å.", "Formation energy: −1.459 eV per atom, from hcp Cd (space group P6_3/mmc), orthorhombic S₈ (space group Fddd) and O₂ molecules.", "Magnetism: no moments survive from a start with parallel spins.", "Band gap (optB88-vdW): 3.16 eV, indirect, from the zone-boundary point k = (0, 0.5, 0) to Γ. The least direct gap is 3.46 eV, at Γ. Here k is in the reciprocal axes of the conventional cell."]}, "run_times": {"this_calculation": ["VASP, optB88-vdW single point, 2 runs (12 atoms): 42 s (36 k-points, spin-polarised, light settings) and 62 s (150 k-points) on 16 vCPUs (Intel Xeon).", "The learned potential PET-OMat, finite-difference Hessian to precondition DFT's relaxation (12 atoms): 10 s on 4 vCPUs (Intel Xeon).", "VASP, optB88-vdW relaxation (12 atoms, 36 k-points, 3 steps): 1.7 min on 16 vCPUs (Intel Xeon).", "VASP, optB88-vdW single point with band energies (12 atoms, 72 k-points, bands at 121 k-points): 2.0 min on 16 vCPUs (Intel Xeon).", "Together these used 87 vCPU-minutes."]}}